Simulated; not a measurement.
{"formula": "MgFeV(P2O7)2", "space_group": "P1", "property": "piezoelectric response", "method": {"name": "r²SCAN+U (U = 2.5 eV on Fe and 1 eV on V), from the Berry phases and stresses of strained cells, the Born charges and the vibrations at Γ, at 0 K, with those charges from Berry phases, and with the electronic permittivity in HSE06, in its magnetic order", "program": "dft", "known_error": "In our tests of r²SCAN on three crystals like wurtzite, d₃₃ was 2 to 20% from the measured one, and a soft crystal's coefficients, or those whose electrons' and atoms' parts largely cancel, can be much further off; none of those tests was on a magnet."}, "notes": ["Perturbation theory here doesn't take r²SCAN with spin, so the electronic permittivity, on which k² and g rest in part, is HSE06's. In our tests HSE06's electronic permittivity was 5% below the measured one in MnO, and 7 to 25% below PBEsol+U's in four oxides.", "The coefficients are the independent ones of one domain, in Voigt's notation, with x along a and y in the plane of a and b. e is for a held strain, and d for a free crystal. Both change sign in the inverted crystal.", "The remaining notes are on the crystal's structure and ground state.", "In our tests on oxides, the gap in r²SCAN with a U missed measured ones by 0.5 eV on average, and was about as often too wide as too narrow.", "r²SCAN+U can choose the wrong magnetic order, or give one to a crystal that really has none."], "structure": {"cell": {"a": 4.85, "b": 6.878, "c": 8.245, "alpha": 90.44, "beta": 90.91, "gamma": 109.18}, "sites": [["Mg", "1a", -0.0012, 0.0039, -0.0023], ["Fe", "1a", 0.5796, 0.5604, 0.8564], ["V", "1a", 0.0235, 0.0294, 0.3794], ["P", "1a", 0.0252, 0.3906, 0.0886], ["P", "1a", 0.1947, 0.8153, 0.6845], ["P", "1a", 0.4203, 0.7914, 0.1873], ["P", "1a", 0.6094, 0.2113, 0.5907], ["O", "1a", 0.0719, 0.807, 0.516], ["O", "1a", 0.2034, 0.912, 0.1806], ["O", "1a", 0.202, 0.3418, 0.9485], ["O", "1a", 0.2371, 0.5541, 0.2097], ["O", "1a", 0.346, 0.6591, 0.7116], ["O", "1a", 0.4209, 0.2051, 0.4414], ["O", "1a", 0.4269, 0.0407, 0.7188], ["O", "1a", 0.5723, 0.8065, 0.0234], ["O", "1a", 0.6257, 0.8425, 0.3301], ["O", "1a", 0.6845, 0.4074, 0.6909], ["O", "1a", 0.7864, 0.4704, 0.0348], ["O", "1a", 0.8826, 0.1596, 0.5549], ["O", "1a", 0.9205, 0.1899, 0.1817], ["O", "1a", 0.9702, 0.8071, 0.8181]], "relaxed_in": "r²SCAN+U (U = 2.5 eV on Fe and 1 eV on V)", "starting_structure": "a calculated one from the Alexandria database"}, "values": {"largest_longitudinal_e_C_per_m2": 0.44, "largest_longitudinal_d_pC_per_N": 3.7, "largest_shear_d_pC_per_N": 4.0, "size_of_hydrostatic_d_pC_per_N": 5.2, "largest_longitudinal_g_mV_m_per_N": 50.8, "largest_thickness_coupling_k2_percent": 2.3, "largest_shear_thickness_coupling_k2_percent": 1.0, "largest_clamped_film_e31f_C_per_m2": 0.29, "largest_harvesting_figure_GPa": 1.3, "e_C_per_m2": {"e11": -0.09, "e12": -0.05, "e13": 0.04, "e14": 0.12, "e15": -0.01, "e16": -0.02, "e21": -0.17, "e22": -0.36, "e23": -0.3, "e24": 0.02, "e25": 0.0, "e26": -0.05, "e31": 0.27, "e32": 0.13, "e33": 0.1, "e34": -0.1, "e35": 0.09, "e36": 0.01}, "d_pC_per_N": {"d11": -0.6, "d12": -0.6, "d13": 0.8, "d14": 2.2, "d15": 0.1, "d16": -0.5, "d21": -0.2, "d22": -2.0, "d23": -2.4, "d24": 0.6, "d25": 0.6, "d26": -3.5, "d31": 1.8, "d32": 0.3, "d33": 0.1, "d34": -1.4, "d35": 1.3, "d36": 1.2}}, "ground_state": {"method": "r²SCAN+U", "program": "dft", "energy_above_hull_meV_per_atom": 27, "magnetic_order": "ferrimagnetic"}, "notes_on_the_results": {"notes": ["Elastic constants, with the atoms free and no field: C₁₁ = 147, C₁₂ = 48.3, C₁₃ = 44.5, C₂₂ = 134, C₂₃ = 49.8, C₃₃ = 113, C₄₄ = 55.2, C₅₅ = 57.6 and C₆₆ = 38.0 GPa, among others.", "The longitudinal e is largest in size along (x, y, z) = (−0.25, −0.86, 0.44), at +0.44 C/m². Of that, −0.22 comes from the electrons with the atoms held, and +0.66 from the atoms' shifts.", "A plate's most nearly longitudinal thickness vibration has a coupling k² of up to 2.3%, with the plate's normal along (x, y, z) = (−0.38, −0.82, 0.42). Along it, the static permittivity with the cell held is 7.9, and the stiffness against stretching is 111 GPa. A shear thickness vibration's k² is up to 1.0%, with the normal along (x, y, z) = (−0.71, −0.18, 0.68). Its motion is along (x, y, z) = (0.22, 0.95, 0.23), with an e of 0.18 C/m² in size and a stiffness at zero field of 45.2 GPa. The static permittivity along that normal is 7.9.", "In a film that its substrate holds in the plane, the transverse coefficient e₃₁,f, which is the charge on its faces for a stretch in the plane, is up to 0.29 C/m² in size, with the film's normal along (x, y, z) = (−0.37, 0.14, 0.92). With that normal, e₃₁,f is +0.29 C/m² for a stretch along (x, y, z) = (0.91, −0.15, 0.39), against +0.13 for one across that. Of the +0.29, +0.02 comes from the electrons with the atoms held, and +0.27 from the atoms' shifts, to which the vibration at 418 cm⁻¹ (64% O, 20% V and 10% P, by kinetic energy) gives +0.14. The harvesting figure e₃₁,f²/ε is up to 1.3 GPa, with the normal along (x, y, z) = (−0.33, 0.16, 0.93), where the film's relative permittivity is 7.0.", "In size, the largest longitudinal d is 3.7 pC/N, along (x, y, z) = (−0.46, −0.80, 0.38). The largest voltage coefficient g of a plate with electrodes on its faces, which is d over the free crystal's permittivity, both along its normal, is 50.8 mV m/N, along (x, y, z) = (−0.42, −0.81, 0.40). The largest shear coefficient of any cut is 4.0 pC/N in size, with the field along (x, y, z) = (−0.13, 0.97, −0.21), and the shear in a plane that contains the field. The hydrostatic coefficient, which is the polarisation that an equal pressure on all sides gives, is 5.2 pC/N in size.", "For comparison, the crystal was relaxed again and calculated wholly in PBEsol, with a U of 3.5 eV on Fe and 2.4 eV on V. Its volume there is 0.5% larger. Its gap on the k-mesh is then 0.83 eV. That gives a largest longitudinal e of 0.45 C/m² and d of 4.2 pC/N. That relaxation, and any run in PBEsol with phonons or Berry phases, count in this record's times, but not in its values."]}, "run_times": {"this_property": ["r²SCAN+U finite-difference Γ-point phonons with their ground state (21 atoms, 96 k-points, spin-polarised): 2.8 h on 16 vCPUs (Intel Xeon).", "r²SCAN+U single point with Berry-phase polarisation, 140 runs (21 atoms, spin-polarised): from 26 s (140 k-points) to 3.4 min (240 k-points) on 16 vCPUs, summing to 3.6 h.", "HSE06 single point (21 atoms, 40 k-points, spin-polarised): 11 min on 16 vCPUs (Intel Xeon).", "HSE06 DFPT permittivity and Born charges with their ground state (21 atoms, 40 k-points, further k-points of its own for the field's response, spin-polarised): 15 min on 32 vCPUs (Intel Xeon).", "PBEsol+U single point, 4 runs (21 atoms, spin-polarised): from 22 s (48 k-points) to 67 s (192 k-points) on 16 vCPUs (Intel Xeon), summing to 3.0 min.", "PBEsol+U single point, 2 runs (21 atoms, 24 k-points, spin-polarised, light settings): 19 to 22 s each on 4 vCPUs (Intel Xeon).", "PBEsol+U search for the lowest filling of the orbitals, 2 runs (21 atoms, 12 k-points, spin-polarised, light settings): 23 to 71 s each on 4 vCPUs (Intel Xeon).", "PBEsol+U relaxation (21 atoms, 80 k-points, spin-polarised, 7 steps): 67 s on 16 vCPUs (Intel Xeon).", "PBEsol+U single point with band energies, 2 runs (21 atoms, 160 k-points, spin-polarised): 48 s (bands at 69 k-points) and 65 s (bands at 283 k-points) on 16 vCPUs.", "PBEsol+U DFPT Γ-point phonons, permittivity and Born charges with their ground state (21 atoms, 96 k-points, further k-points of its own for the field's response, spin-polarised): 3.6 min on 16 vCPUs (AMD EPYC).", "PBEsol+U single point with Berry-phase polarisation, 13 runs (21 atoms, 420 k-points, spin-polarised): 47 s to 3.0 min each on 16 vCPUs, summing to 30 min.", "Together these used 124 vCPU-hours."]}}